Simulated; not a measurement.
{"formula": "Cd4Se3S", "space_group": "Pmn2_1", "property": "large polarons", "method": {"name": "r²SCAN+rVV10, by Fröhlich's model and Feynman's solution of it, from the band masses, the Born charges and the vibrations at Γ, with the response to a field in r²SCAN", "program": "dft", "known_error": "In our tests on six simple semiconductors and halides, the electrons' coupling lay within 20% of the value that follows from measurements in five (listed by Devreese, arXiv:cond-mat/0004497) and was half of it in CuCl (whose measured phonon we took from memory), and holes, edges of d or f bands and compounds of Pb, Bi or Po weren't tested."}, "notes": ["Spin–orbit coupling is left out. Where an edge is made of the levels of Se, other than s levels, it can change that carrier's mass severalfold, and the other values change with the mass.", "Masses are in electron masses, at the polar phonons' energy from each band edge, and α is the Fröhlich coupling. The model leaves out short-range forces, which can trap a carrier whatever its α.", "The remaining notes are on the crystal's structure and ground state.", "The gap in r²SCAN+rVV10 is typically 20 to 30% too narrow, by our tests."], "caution": "Some of these results are doubtful; see the notes after them.", "values": {"electron_frohlich_coupling": 0.421, "electron_polaron_binding_meV": 12, "electron_polaron_mass_m_e": 0.12, "hole_frohlich_coupling": 1.12, "hole_polaron_binding_meV": 32, "hole_polaron_mass_m_e": 1.3, "mean_longitudinal_polar_phonon_meV": 28}, "structure": {"cell": {"a": 8.544, "b": 7.399, "c": 6.966}, "sites": [["Cd", "2a", 0, 0.1551, 0], ["Cd", "2a", 0, 0.83, 0.4846], ["Cd", "4b", 0.2437, 0.6707, 0.0009], ["Se", "2a", 0, 0.1633, 0.6203], ["Se", "4b", 0.2491, 0.3324, 0.1211], ["S", "2a", 0, 0.8316, 0.1202]], "relaxed_in": "r²SCAN+rVV10", "starting_structure": "a calculated one from the Alexandria database"}, "ground_state": {"method": "r²SCAN+rVV10", "program": "dft", "energy_above_hull_meV_per_atom": 2, "magnetic_order": "none"}, "notes_on_the_results": {"notes": ["ε∞ is 6.12 and ε₀ is 9.41, and 1/ε∞ − 1/ε₀, as a mean over directions, is 0.0572. The longitudinal polar modes that screen most lie between 25 and 35 meV.", "Electrons, at Γ: the conductivity mass is 0.11, and α uses ⟨√m⟩² = 0.11. Summed over the polar modes, α is 0.42, and with a mean phonon of 28 meV the length √(ħ/2mω) is 35.0 Å. The polaron is bound by 11.9 meV, and its mass is 0.12.", "Holes, at Γ: the conductivity mass is 1.0, and α uses ⟨√m⟩² = 0.78, over 2 bands. Summed over the polar modes, α is 1.12, and with a mean phonon of 28 meV the length √(ħ/2mω) is 13.2 Å. The polaron is bound by 32.0 meV, and its mass is 1.3. With the band's anisotropy, the coupling adds to the polaron's mass, to first order, as α = 1.27 would in a round band. By direction and band, the masses run from about 0.11 to 1.8 or more, so one mass stands for them only roughly.", "Each band within 0.12 eV of an edge is calculated out to 0.4 Å⁻¹ from it, and interpolated smoothly between the calculated directions. The conductivity mass is from the carriers' mean squared speed in those bands, by Boltzmann's weights. Their kT is set to two fifths of the phonons' energy, so that a parabolic band's current would be carried at that energy.", "For the coupling and the range of masses, a band is taken as a parabola in each direction, which understates α and the polaron's mass where it flattens further out. Where it doesn't reach the phonons' energy, the parabola is fitted where it comes nearest to that, and is rough. In the coupling, a split-off band counts by its Boltzmann factor at 300 K, or is left out if it's over 0.04 eV away and flat in some direction. A polaron's mass is the conductivity mass times the factor that Feynman's whole solution gives for the ellipsoid that best fits its band.", "With so narrow a calculated gap, ε∞ and a light band's mass can be far off, and the polarons' values with them."]}, "run_times": {"this_property": ["r²SCAN+rVV10 finite-difference Γ-point phonons with their ground state (16 atoms, 54 k-points): 14 s on one H100 GPU.", "r²SCAN DFPT permittivity and Born charges with their ground state (16 atoms, 54 k-points, 250-point k-mesh for the density and further k-points of its own for the field's response): 12 s on one H100 GPU.", "r²SCAN+rVV10 single point with band energies (16 atoms, 24 k-points, bands at 56 k-points): 24 s on 16 vCPUs (AMD EPYC).", "Together these used 6.4 vCPU-minutes and 26 s of an H100."]}}